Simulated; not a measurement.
{"formula": "Cu2P7", "space_group": "C2/m", "property": "self-trapping of a carrier as a small polaron", "of": {"carrier": "electron"}, "method": {"name": "r²SCAN supercell at one k-point, searched from several distortions in PBEsol, with the carrier's self-interaction avoided by taking its energy from an orbital of the distorted, neutral cell and its forces from a run with a twentieth of it", "program": "VASP 6.6.1, with our DFT code for the permittivities", "known_error": "In 34 cases in oxides and halides, of which only three were free holes, it agreed with measurement on whether a carrier traps itself."}, "notes": ["A starting distortion around a single atom was calculated for Cu, and for no other element.", "Only a few of the crystal's bonds and sites were distorted, so a trap elsewhere isn't ruled out."], "structure": {"cell": {"a": 12.646, "b": 7.243, "c": 14.646, "beta": 107.51}, "sites": [["Cu", "4i", 0.0337, 0, 0.3557], ["Cu", "4i", 0.1562, 0, 0.9669], ["Cu", "4i", 0.2813, 0, 0.5732], ["Cu", "4i", 0.3809, 0, 0.2061], ["P", "4i", 0.1042, 0, 0.796], ["P", "4i", 0.2233, 0, 0.4074], ["P", "4i", 0.3462, 0, 0.0442], ["P", "4i", 0.472, 0, 0.6445], ["P", "8j", 0.0192, 0.2538, 0.5781], ["P", "8j", 0.0924, 0.2646, 0.0181], ["P", "8j", 0.1195, 0.3425, 0.1692], ["P", "8j", 0.2017, 0.2422, 0.6225], ["P", "8j", 0.2053, 0.2346, 0.7758]], "relaxed_in": "r²SCAN", "starting_structure": "a calculated one from the Materials Project"}, "values": {"trapping_energy_eV": 0.0}, "ground_state": {"method": "r²SCAN", "program": "our DFT code", "energy_above_hull_meV_per_atom": 0, "magnetic_order": "none"}, "notes_on_the_results": {"notes": ["The supercell has 108 atoms, and its images lie 12.6 Å apart. In that cell, at one mean-value k-point, away from Γ, VASP relaxed three starting distortions with PBEsol, in which none bound the electron, and then the likeliest of them with r²SCAN. In r²SCAN, at that k-point, the undistorted cell's lowest empty orbital is 74% on P and 26% on Cu, counting only what lies within spheres about the atoms, which would miss much of it if it is s-like.", "No self-trapped electron was found. From the likeliest starting structure it spread too far to count as localised in both functionals, even when the forces that it exerts on the atoms were artificially increased. So the trapping energy is given as 0. A large polaron, wider than the cell, isn't ruled out.", "The remaining notes are on the crystal's structure and ground state.", "At its size, the gap in r²SCAN is typically 20 to 40% too narrow, by our tests, and can be under half the real one."]}, "run_times": {"this_property": ["Our DFT code, r²SCAN single point (36 atoms, 15 k-points): 27 s on 4 vCPUs (Intel Xeon Platinum 8223CL).", "Our DFT code, r²SCAN DFPT Γ-point phonons, permittivity and Born charges with their ground state (36 atoms, 64 k-points, further k-points of its own for the field's response): 10 min on 16 vCPUs (Intel Xeon 6975P-C).", "pydefect, finite-size charge corrections: 3 s on 4 vCPUs (AMD EPYC)."]}}